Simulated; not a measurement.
{"formula": "Ta2Nb2C3", "space_group": "C2/m", "property": "electric field gradients and quadrupole couplings", "method": {"name": "r²SCAN", "program": "dft", "known_error": "In our tests on 74 crystals, 83 quadrupole couplings of various elements lay typically 10% from the measured ones, and within 25% four times in five, though small ones can be far off."}, "notes": ["The gradients are for atoms at rest. Vzz is the tensor's principal value of largest size. A coupling is the size of eQVzz/h, for the isotope's tabulated quadrupole moment Q (Stone, IAEA, INDC(NDS)-0833, 2021). A site's number counts its element's sites in the structure's order.", "Spin–orbit coupling is left out, which can move the gradients at and beside Ta. In our tests it moved some heavy elements' by next to nothing, and Bi's in Bi₂Se₃ by over half."], "caution": "Some of these results are doubtful; see the notes after them.", "values": {"sites": {"Ta": {"Vzz_1e21_V_per_m2": -17.8, "asymmetry": 0.08, "isotope": "181Ta", "quadrupole_coupling_size_MHz": 1364, "highest_NQR_line_MHz": 292}, "Nb": {"Vzz_1e21_V_per_m2": 1.78, "asymmetry": 0.15, "Vzz_axis": "towards a neighbouring C", "isotope": "93Nb", "quadrupole_coupling_size_MHz": 13.7, "highest_NQR_line_MHz": 2.29}, "C1": {"Vzz_1e21_V_per_m2": -0.6, "asymmetry": 0.17}, "C2": {"Vzz_1e21_V_per_m2": 0.21, "asymmetry": 0.24}}}, "structure": {"cell": {"a": 10.377, "b": 3.159, "c": 5.423, "beta": 100.8}, "sites": [["Ta", "4i", 0.1304, 0, 0.3692], ["Nb", "4i", 0.3746, 0, 0.1207], ["C", "2a", 0, 0, 0], ["C", "4i", 0.2541, 0, 0.7493]], "relaxed_in": "r²SCAN", "starting_structure": "a calculated one from the Alexandria database"}, "ground_state": {"method": "r²SCAN", "program": "dft", "energy_above_hull_meV_per_atom": 30, "magnetic_order": "none"}, "notes_on_the_results": {"notes": ["By Löwdin's projections, Nb's d orbitals hold 4.05 electrons, and dxy + dx²−y² − (dxz + dyz)/2 − dz² is −0.18, with z along the axis of Vzz. These counts move charge from anions to cations, so they compare only between sites with like neighbours, and to about 0.03 electron. A positive imbalance makes Vzz more positive, but uneven p orbitals, which aren't counted, often outweigh it.", "At Ta, C1 and C2, a coarser mesh of k-points may change the gradient by up to a quarter, or by 0.04 × 10²¹ V/m² where it is small.", "The remaining notes are on the crystal's structure and ground state.", "Another structure of this formula, one from Alexandria in space group C2/m too but with its atoms arranged differently, lies 21 meV per atom below the crystal."]}, "run_times": {"this_property": ["r²SCAN single point with electric field gradients, 2 runs (7 atoms): 10 s (2,000 k-points) and 22 s (5,120 k-points) on 16 vCPUs (AMD EPYC).", "r²SCAN single point (7 atoms, 1,024 k-points): 22 s on 4 vCPUs (AMD EPYC).", "Together these used 10 vCPU-minutes."]}}